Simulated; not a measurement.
{"series": "GaSe-type InS on one layer, parallel, on a common lattice", "what_changes": "the lower layer", "about": "These values are gathered from the members' own records, and the series may have further members that aren't given here. A pair of members is compared in the methods that have both. The methods disagree on it if two put it in opposite orders, each by more than any stated margin, and it's otherwise too close to tell if one is within that margin. Signs are counted likewise. A percentage is null where the mean size is within the margin. Agreement between methods doesn't show that they're right.", "quantities": [{"quantity": "the size of the change in the potential's step between the two hollow stackings, in mV", "methods_and_checks": ["Plane-wave PAW DFT in VASP, for free-standing layers with static nuclei, each in its method's own structure. Any values in HSE06 or the RPA are instead single points on the r²SCAN+rVV10 structures. Each layer's type of structure is assumed, and it may never have been made in that form. r²SCAN+rVV10's steps are 10% off measured ones in bilayers and 20% in thicker stacks, for BN and dichalcogenides. It puts MoS₂'s above those of WS₂, MoSe₂ and WSe₂, where the one study of all four puts it lowest. Barriers, binding energies and gaps weren't checked against measurements, and the one wall's width that was is 51% too large. "], "members": [{"member": "GaSe-type InS", "r²SCAN+rVV10": 34.3, "LDA": 11.5, "HSE06-D3(BJ)": 38.6}, {"member": "SnSe₂", "r²SCAN+rVV10": 8.3, "LDA": 0.5, "HSE06-D3(BJ)": 12.0}, {"member": "ZrSe₂", "r²SCAN+rVV10": 35.8, "LDA": 37.3, "HSE06-D3(BJ)": 29.1}], "agreement": {"margin": 1.0, "all methods": {"on_each_member's_sign": {"agree": 2, "disagree": 0, "too_close_to_tell": 1}, "on_each_pair's_order": {"agree": 2, "disagree": 1}}, "LDA against r²SCAN+rVV10": {"on_each_member's_sign": {"agree": 2, "disagree": 0, "too_close_to_tell": 1}, "on_each_pair's_order": {"agree": 3, "disagree": 0}, "mean_difference": -9.7, "mean_absolute_difference_as_percent_of_the_mean_size": 40.9, "mean_absolute_difference_in_changes_between_members_as_percent_of_their_mean_size": 88.4}, "HSE06-D3(BJ) against r²SCAN+rVV10": {"on_each_member's_sign": {"agree": 3, "disagree": 0}, "on_each_pair's_order": {"agree": 2, "disagree": 1}, "mean_difference": 0.433, "mean_absolute_difference_as_percent_of_the_mean_size": 18.8, "mean_absolute_difference_in_changes_between_members_as_percent_of_their_mean_size": 40.0}}}, {"quantity": "the barrier to sliding out of the lower hollow, in meV per cell"}, {"quantity": "the binding energy, in meV/Å²"}, {"quantity": "the spacing in the lower hollow, in Å", "methods_and_checks": ["Plane-wave PAW DFT in VASP, for free-standing layers with static nuclei, each in its method's own structure. Any values in HSE06 or the RPA are instead single points on the r²SCAN+rVV10 structures. Each layer's type of structure is assumed, and it may never have been made in that form. r²SCAN+rVV10's steps are 10% off measured ones in bilayers and 20% in thicker stacks, for BN and dichalcogenides. It puts MoS₂'s above those of WS₂, MoSe₂ and WSe₂, where the one study of all four puts it lowest. Barriers, binding energies and gaps weren't checked against measurements, and the one wall's width that was is 51% too large. "], "members": [{"member": "GaSe-type InS", "r²SCAN+rVV10": 3.006, "LDA": 2.8}, {"member": "SnSe₂", "r²SCAN+rVV10": 3.107, "LDA": 2.778}, {"member": "ZrSe₂", "r²SCAN+rVV10": 3.038, "LDA": 2.777}], "agreement": {"margin": 0.005, "all methods": {"on_each_member's_sign": {"agree": 3, "disagree": 0}, "on_each_pair's_order": {"agree": 0, "disagree": 2, "too_close_to_tell": 1}}, "LDA against r²SCAN+rVV10": {"on_each_member's_sign": {"agree": 3, "disagree": 0}, "on_each_pair's_order": {"agree": 0, "disagree": 2, "too_close_to_tell": 1}, "mean_difference": -0.265, "mean_absolute_difference_as_percent_of_the_mean_size": 8.7, "mean_absolute_difference_in_changes_between_members_as_percent_of_their_mean_size": 121.8}}}, {"quantity": "the gap in the hollow that is lower in r²SCAN+rVV10, in eV", "methods_and_checks": ["Plane-wave PAW DFT in VASP, for free-standing layers with static nuclei, each in its method's own structure. Any values in HSE06 or the RPA are instead single points on the r²SCAN+rVV10 structures. Each layer's type of structure is assumed, and it may never have been made in that form. r²SCAN+rVV10's steps are 10% off measured ones in bilayers and 20% in thicker stacks, for BN and dichalcogenides. It puts MoS₂'s above those of WS₂, MoSe₂ and WSe₂, where the one study of all four puts it lowest. Barriers, binding energies and gaps weren't checked against measurements, and the one wall's width that was is 51% too large. "], "members": [{"member": "GaSe-type InS", "r²SCAN+rVV10": 1.859, "LDA": 1.413, "HSE06": 2.294}, {"member": "SnSe₂", "r²SCAN+rVV10": 1.103, "LDA": 0.682, "HSE06": 1.478}, {"member": "ZrSe₂", "r²SCAN+rVV10": 0.932, "LDA": 0.399, "HSE06": 1.3}], "agreement": {"margin": 0.02, "all methods": {"on_each_member's_sign": {"agree": 3, "disagree": 0}, "on_each_pair's_order": {"agree": 3, "disagree": 0}}, "LDA against r²SCAN+rVV10": {"on_each_member's_sign": {"agree": 3, "disagree": 0}, "on_each_pair's_order": {"agree": 3, "disagree": 0}, "mean_difference": -0.467, "mean_absolute_difference_as_percent_of_the_mean_size": 36.0, "mean_absolute_difference_in_changes_between_members_as_percent_of_their_mean_size": 12.1}, "HSE06 against r²SCAN+rVV10": {"on_each_member's_sign": {"agree": 3, "disagree": 0}, "on_each_pair's_order": {"agree": 3, "disagree": 0}, "mean_difference": 0.393, "mean_absolute_difference_as_percent_of_the_mean_size": 30.3, "mean_absolute_difference_in_changes_between_members_as_percent_of_their_mean_size": 7.2}}}]}